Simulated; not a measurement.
{"formula": "ZrTiPdCu", "space_group": "P4mm", "property": "relaxed structure and formation energy", "method": {"name": "r²SCAN", "program": "dft", "known_error": "On alloys and other crystals with few anions or none in our tests, it missed measured formation enthalpies by 0.05 eV per atom and volumes by 1.5% on average. Its competing phases and elements may have used any of our builds. Put on one zero, their energies agreed within 0.13 meV per atom in nine of ten, but about one magnetic run in fifty ended in another state."}, "notes": ["A learned potential took the relaxation's first steps, and DFT finished it. No distortion of lower symmetry was looked for, except any that an order of spins or orbitals brings, so the crystal may be unstable against one.", "The hull is built from a list of measured and predicted phases of these elements, in the same method. Most of those were relaxed by a learned potential and then loosely by DFT, which in a few left the potential's cell as it was.", "In our tests the cohesive energies of 22 transition metals missed by 0.4 eV per atom on average, and a compound carries its elements' errors in proportion.", "The states at the Fermi level are averaged over about 0.1 eV.", "Our list of phases has no other structure of this formula, so none was compared."], "structure": {"cell": {"a": 3.237, "c": 6.266}, "sites": [["Zr", "1a", 0, 0, 0], ["Ti", "1b", 0.5, 0.5, 0.3048], ["Pd", "1a", 0, 0, 0.5249], ["Cu", "1b", 0.5, 0.5, 0.7477]], "relaxed_in": "r²SCAN", "before_relaxation": {"source": "a calculated one from the Alexandria database", "space_group": "P4mm", "cell": {"a": 3.263, "c": 6.295}, "sites": [["Zr", "1a", 0, 0, 0], ["Ti", "1b", 0.5, 0.5, 0.3014], ["Pd", "1a", 0, 0, 0.5205], ["Cu", "1b", 0.5, 0.5, 0.7481]]}}, "values": {"formation_energy_eV_per_atom": -0.362, "energy_above_hull_meV_per_atom": 49, "cohesive_energy_eV_per_atom": 4.95, "band_gap_eV": 0.0, "states_at_fermi_level_per_eV_per_atom": 0.52, "unenhanced_sommerfeld_coefficient_mJ_per_K2_per_mol_of_atoms": 1.22, "density_g_per_cm3": 7.82, "volume_Å3_per_atom": 16.41, "magnetic_order": "none", "dimensions_of_bonding": 3, "is_polar": true, "nearest_neighbours_Å": {"Ti–Pd": 2.67, "Pd–Cu": 2.68, "Zr–Cu": 2.78}, "neighbours": {"Zr": "4 Cu at 2.78 Å, 2 Pd at 2.98 and 3.29 Å, 4 Ti at 2.98 Å and 4 Zr at 3.24 Å", "Ti": "4 Pd at 2.67 Å, 1 Cu at 2.78 Å, 4 Zr at 2.98 Å and 4 Ti at 3.24 Å", "Pd": "4 Ti at 2.67 Å, 4 Cu at 2.68 Å, 2 Zr at 2.98 and 3.29 Å and 4 Pd at 3.24 Å", "Cu": "4 Pd at 2.68 Å, 1 Ti at 2.78 Å and 4 Zr at 2.78 Å"}, "shortest_distances_of_other_pairs_Å": {"Cu–Cu": 3.24}, "lowest_mixture_of_other_formulas": [{"formula": "TiCu", "space_group": "P4/nmm", "share_of_atoms": 0.5, "formation_energy_eV_per_atom": -0.143, "structure_is_from": "the Materials Project"}, {"formula": "ZrPd", "space_group": "Cmcm", "share_of_atoms": 0.5, "formation_energy_eV_per_atom": -0.68, "structure_is_from": "the Materials Project"}], "energy_above_that_mixture_meV_per_atom": 49}, "notes_on_the_results": {"notes": ["The formation energy is relative to ω-Zr (lower in r²SCAN than its usual form), ω-Ti (lower in r²SCAN than its usual form), fcc Pd (ferromagnetic in r²SCAN, unlike the real metal; the moments lower that metal by about 10 meV per Pd atom) and fcc Cu.", "No lower state came from starting with parallel or opposed spins."]}, "run_times": {"relaxation_and_ground_state": ["The learned potential PET-MAD, first guess at the structure, which DFT may not use (4 atoms): 13 s on 4 vCPUs (AMD EPYC).", "r²SCAN single point, 10 runs: from 7 s (4 atoms, 128 k-points, spin-polarised) to 27 s (8 atoms, 256 k-points, spin-polarised, light settings) on 4 vCPUs (AMD EPYC), summing to 2.2 min.", "r²SCAN relaxation (4 atoms, 512 k-points, 5 steps): 15 s on 4 vCPUs (AMD EPYC).", "r²SCAN relaxation (4 atoms, 3,150 k-points, 5 steps): 17 s on 16 vCPUs (AMD EPYC).", "r²SCAN single point with band energies (4 atoms, 648 k-points, bands at 306 k-points): 14 s on 4 vCPUs (AMD EPYC).", "Together these used 16 vCPU-minutes."]}}